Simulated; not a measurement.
{"formula": "AgCd2AlO4", "space_group": "I-42m", "property": "point defect", "of": {"defect": "O vacancy"}, "method": {"name": "HSE06 supercell at one k-point, with the atoms held where r²SCAN left them after a search in PBEsol, and corrected for its size", "program": "VASP 6.6.1, with our DFT code for the band gap and the permittivities, and pydefect 0.10.1 for the correction", "known_error": "Seven anion vacancies' levels were 0.5 eV from measured ones on average."}, "notes": ["Charges from +2 to 0 were calculated, in a supercell of 64 atoms whose images lie 10.2 Å apart. There, at one mean-value k-point, away from Γ, VASP relaxed five defect structures with PBEsol, and then, with r²SCAN, the best at each charge that the defect held. A relaxation stops, often at its first step in the second functional, once it is predicted to gain under 4 meV more in the first or 8 meV in the second, and that gain is counted. One that runs out of steps may have up to 50 meV left. The size correction (after Kumagai and Oba) uses a static permittivity of 9.7 to 19.1 by axis.", "The remaining notes are on the crystal's structure and ground state.", "r²SCAN puts Cu's and Ag's filled d levels too high, so such a compound's gap is typically 0.8 to 1.5 eV too narrow, and can close."], "caution": "Some of these results are doubtful; see the notes after them.", "structure": {"cell": {"a": 5.116, "c": 8.756}, "sites": [["Ag", "2a", 0, 0, 0], ["Cd", "4d", 0, 0.5, 0.25], ["Al", "2b", 0, 0, 0.5], ["O", "8i", 0.2011, 0.2011, 0.3854]], "relaxed_in": "r²SCAN", "starting_structure": "a calculated one from the Alexandria database"}, "values": {"host_band_gap_eV": 1.36, "stable_charges": [2, 0], "further_charges_may_be_stable": true, "transition_levels": [{"charges": "+2/0", "above_valence_band_eV": 0.85, "below_conduction_band_eV": 0.51}]}, "ground_state": {"method": "r²SCAN", "program": "our DFT code", "energy_above_hull_meV_per_atom": 93, "magnetic_order": "none"}, "notes_on_the_results": {"notes": ["VASP then ran HSE06 on two of the defect's structures and on the perfect cell, with the atoms held. Those are the states that were stable in r²SCAN or might become so, and the hybrid hasn't tested any other charge. The valence-band top is the perfect cell's highest level, moved by r²SCAN's step from its k-point to the true top, and the gap of 1.4 eV is HSE06's by our DFT code.", "As the Fermi level rises through the gap, the defect's charge goes from +2 to 0. (+2/0) lies 0.85 eV above the valence-band top and 0.51 eV below the conduction-band bottom. It takes more than one electron at once (negative U), and there the charge +1 lies 0.42 eV higher by a hydrogen-like estimate. No negative state was found to be stable in the gap.", "Counting from the valence-band top, the study from r²SCAN's energies, in the same gap, has (+2/0) at 0.79 eV.", "At a charge of +2, its nearest Al (at first 1.77 Å away) moves about 0.45 Å outwards. At a charge of 0, its nearest Al (at first 1.77 Å away) moves about 0.15 Å outwards.", "No run was made at a negative charge, since the search stops where PBEsol shows no level of the defect's own for more electrons, so such a state isn't ruled out."]}, "run_times": {"this_property": ["Our DFT code, r²SCAN single point (8 atoms, 75 k-points): 6 s on 4 vCPUs (AMD EPYC).", "Our DFT code, HSE06 single point with band energies (8 atoms, 147 k-points, bands at 2 k-points): 8.9 min on 16 vCPUs (AMD EPYC).", "Our DFT code, r²SCAN single point with band energies (8 atoms, 6×6×6 k-mesh, bands at 4 k-points): 7 s on 4 vCPUs (AMD EPYC).", "Our DFT code, r²SCAN DFPT Γ-point phonons, permittivity and Born charges with their ground state (8 atoms, 300 k-points, 9×9×9 k-mesh for the density and further k-points of its own for the field's response): 67 s on 16 vCPUs (AMD EPYC).", "Our DFT code, r²SCAN DFPT Γ-point phonons with their ground state (8 atoms, 12×12×12 k-mesh): 79 s on 16 vCPUs (AMD EPYC).", "pydefect, finite-size charge corrections, 6 runs: 2 to 3 s each on 4 vCPUs (AMD EPYC), summing to 17 s.", "Its runs, timed or not, include those on the perfect crystal, and the semilocal search for the defect's structures."]}}